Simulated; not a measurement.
{"formula": "Am4Ti4O9S4", "space_group": "Cm", "property": "orbital make-up of the electronic states", "method": {"name": "r²SCAN, with Löwdin's projections of the states", "program": "our DFT code", "known_error": "In our tests on 61 crystals, our DFT code and VASP agreed within 0.05 eV on a centre and 1 point on a share nine times in ten, but another choice of orbitals often changes a share by 10 to 60% of itself, and typically moves a centre by 0.1 eV, or by 0.3 for an early metal's d and 0.7 for a metal's p."}, "notes": ["Our DFT code projects the states on free atoms' orbitals, made orthogonal by Löwdin's method, and our own script averages over energy, so counts and shares are approximate.", "A shell's centre is the mean energy of the middle 80% of its filled states, over all its element's atoms, and its marks are the means around their 10% and 90% points. Its count includes its share of the bonds, so a formally empty shell has one too.", "What a shell has below the lowest energy that is counted, as in the 2s bands of N, O and F, is left out, so its count can be short.", "Energies are from the Fermi level, and states are counted down to −12 eV. A shell may have gaps between its marks, so its centre is a mean and needn't be a level. Weight in a distant band can pull a mark far out, and the centre too.", "In reality the 5f states of Am are much changed by spin–orbit coupling and by correlation, which are left out, so their figures are only a rough guide.", "Densities of states are of both spins, and are converged to about 5%, except beside narrow peaks and in dips. Those at the Fermi level are averaged over about 0.1 eV, so beside a steep edge they take in its tail.", "The rest of the states lies in shells that aren't named, such as most elements' outer s, or in no orbital, as between the atoms. Most metals' empty p shells aren't projected on, so their neighbours' counts and shares take in part of that weight.", "The d shell of Am is wide enough to take in part of the neighbours' states, so its weight in the filled states and at the Fermi level can be too high.", "The remaining notes are on the crystal's structure and ground state.", "Nearly all the compounds of Am from which the hull is built are copies of like elements' compounds, so a missing competing phase is likelier than usual.", "A partly filled 5f shell has several states in r²SCAN, and a calculation can end in one that is up to 0.1 eV per atom above the lowest, with another gap and another ranking of the magnetic orders. In our tests against measurement, r²SCAN bound trivalent americium too weakly, by about 0.8 eV for each Am atom, and tetravalent by 0.4. So it can make americium divalent where it really isn't.", "The ground state's moments on americium are the spins alone, without the orbital moments that spin–orbit coupling brings. In trivalent americium, the usual kind, the orbital moment cancels the spin, so americium may really have no moment.", "r²SCAN puts the filled 5f levels of americium too high and the empty ones too low, which can close a gap.", "Without a U, r²SCAN can turn an insulating oxide or halide with moments into a metal.", "r²SCAN can give a metal moments that are too large, or that the real one lacks, and can choose the wrong order."], "caution": "The crystal's structure or ground state is in some doubt; see the notes after the results.", "structure": {"cell": {"a": 18.139, "b": 3.704, "c": 12.735, "beta": 133.21}, "sites": [["Am", "2a", 0, 0, 0], ["Am", "2a", 0.0162, 0, 0.4702], ["Am", "2a", 0.2901, 0, 0.1313], ["Am", "2a", 0.3181, 0, 0.6218], ["Ti", "2a", 0.0423, 0, 0.7761], ["Ti", "2a", 0.2765, 0, 0.8491], ["Ti", "2a", 0.5958, 0, 0.3465], ["Ti", "2a", 0.7225, 0, 0.2747], ["O", "2a", 0.1215, 0, 0.4059], ["O", "2a", 0.1702, 0, 0.8412], ["O", "2a", 0.1969, 0, 0.2178], ["O", "2a", 0.3894, 0, 0.8705], ["O", "2a", 0.4819, 0, 0.3255], ["O", "2a", 0.5697, 0, 0.1816], ["O", "2a", 0.7492, 0, 0.4419], ["O", "2a", 0.8329, 0, 0.2888], ["O", "2a", 0.9277, 0, 0.752], ["S", "2a", 0.4706, 0, 0.5988], ["S", "2a", 0.6129, 0, 0.967], ["S", "2a", 0.6989, 0, 0.6591], ["S", "2a", 0.8572, 0, 0.0313]], "relaxed_in": "r²SCAN", "starting_structure": "a guess, made by putting other elements into another crystal's structure, with its cell estimated from like compounds, by learned potentials and a fit to DFT's volumes"}, "values": {"filled_shells": {"Am 6d": {"electrons_per_atom": 1.2, "centre_eV": -4.83, "lower_mark_eV": -6.4, "upper_mark_eV": -2.3}, "Am 5f": {"electrons_per_atom": 6.4, "centre_eV": -0.8, "lower_mark_eV": -2.2, "upper_mark_eV": -0.4}, "Ti 3d": {"electrons_per_atom": 2.1, "centre_eV": -4.89, "lower_mark_eV": -6.6, "upper_mark_eV": -1.5}, "O 2p": {"electrons_per_atom": 4.8, "centre_eV": -4.97, "lower_mark_eV": -6.5, "upper_mark_eV": -3.3}, "S 3p": {"electrons_per_atom": 4.6, "centre_eV": -3.55, "lower_mark_eV": -5.4, "upper_mark_eV": -2.3}}, "states_at_the_fermi_level_per_eV_per_atom": 0.62, "mean_states_per_eV_per_atom_in_ranges_from_the_fermi_level": {"−1.5 to 0 eV": 0.83, "−0.3 to 0 eV": 0.3, "0 to 0.3 eV": 0.44, "0 to 1.5 eV": 0.51}, "shares_at_the_fermi_level_percent": {"Am 5f": 80, "Ti 3d": 8, "O 2p": 4, "S 3p": 3, "Am 6d": 3, "the rest": 1}, "states_at_the_fermi_level_per_eV_per_atom_of_its_element": {"Am 6d": 0.089, "Am 5f": 2.63, "Ti 3d": 0.26, "O 2p": 0.06, "S 3p": 0.1}}, "ground_state": {"method": "r²SCAN", "program": "our DFT code", "energy_above_hull_meV_per_atom": 32, "magnetic_order": "antiferromagnetic", "kind_of_order_is_decided_in_this_method": false}, "notes_on_the_results": {"notes": ["Within 1.5 eV of the Fermi level the density of states, per eV and atom and averaged over about 0.1 eV, is highest (1.66) at −0.65 eV. It stays above half of that from −1.13 to −0.38 eV. Unaveraged, it is under 0.002, as in a gap or a very light band, from about −1.93 to −1.43 eV.", "The remaining notes are on the crystal's structure and ground state.", "The magnetic order is undecided, since the lowest states are too close to rank with confidence."]}, "run_times": {"this_property": ["Our DFT code, r²SCAN single point with density of states (42 atoms, 300 k-points, 1,296-point k-mesh for the density of states, spin-polarised): 94 min on 16 vCPUs (Intel Xeon)."]}}